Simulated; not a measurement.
{"fragment": "Si(CH3)2(OCH(CH2N(CH3)2)(CH3))", "formula": "SiC7H18NO", "face": "Cu(111)", "about": "Part of a network of reactions for the thermal atomic layer deposition of Cu on itself. The slab was cut from the crystal at rev-vdW-DF2's lattice (a = 3.608 Å), and is 6.2 Å thick, with its lowest 50% of atoms held. In rev-vdW-DF2's tests of this slab with Cl, CO and an adatom, a finer k-mesh than the energies' moved an energy of adsorption by up to 0.02 eV (1.4%), a wider cell (where the site was the same) by 0.03 eV (2.2%), and more held layers by 0.04 eV (3.0%), where the percentages are of those energies' mean size.", "method": "Plane-wave PAW DFT. rev-vdW-DF2 made the structures and vibrations, from starts that learned potentials proposed, and r²SCAN+rVV10, optB88-vdW and RPBE are single points on those structures. optB88-vdW is close kin to rev-vdW-DF2, so their agreement shows little, and RPBE has no dispersion, so it binds large fragments too weakly. A star marks what is adsorbed. Each fragment is alone in its cell on a clean face, where a film that grows is crowded and rough. Energies are electronic, with no zero-point energy unless they say so. The slab is Cu100, with its lowest 50 atoms held, in a cell of 1.41 nm² by 25 Å, with a dipole correction. Its k-mesh is 2×2 shifted for structures and 3×3 shifted for energies, which are extrapolated from a Gaussian smearing of 0.2 eV. Each energy had a search for lower electronic states. rev-vdW-DF2's also tested for a magnet, and the other methods have spin only where it found one. Free molecules and solids were relaxed in rev-vdW-DF2 too, in cells and meshes of their own, and each method has one cutoff for them and the slab. Atoms count as bonded within 1.22 times the sum of their covalent radii plus 0.1 Å, and hollows of different stacking aren't told apart. Wavenumbers are with the slab held still, so by the reduced mass the stretch of a bond to one of its atoms is too low, by up to about half where that atom is much the lighter.", "search": "The learned potential PET-MAD relaxed 112 starts, which were made by docking it at random sites. It then tried 96 changes to the lowest. Another learned potential relaxed 144 more starts. DFT relaxed 4 of the proposed structures.", "known_errors": ["Against 9 binding energies of H, O and small molecules on Ru, Rh and Ir, derived from measurements, the mean absolute error was 0.33 eV (29% of the mean size) in rev-vdW-DF2, 0.49 (43%) in r²SCAN+rVV10, 0.33 (29%) in optB88-vdW and 0.29 (25%) in RPBE. In rev-vdW-DF2, all of them were too strong. RPBE's error is mostly that of NH₃ and two alkanes, which it binds too weakly or not at all. In rev-vdW-DF2, 7 differences between them of over 0.2 eV (0.61 on average) were 25% off, and 100% had the right sign. So rev-vdW-DF2 missed our pass mark (0.2 eV and 25%, with differences under 50% off and 85% right in sign). Trends between faces are barely tested. No measured case had a halogen, a precursor or a large ligand, or was on Mo or a compound.", "A random 75 early fragments were searched again, about three times as hard and from another seed. In rev-vdW-DF2 that found a state over 0.1 eV lower (3% of a mean formation energy) in 6 of them, by at most 0.8 eV. The larger ones among them had had about 50 to 65 starts on PET-MAD, where later ones have 112."], "first_starts_that_became_something_else_on_PET-MAD": {"cyclo[CH(CH3)CH2N(CH3)2Si(CH3)2O]*": 2}, "formation_energy_eV": {"reaction": "7 CH4(g) + NH3(g) + H2O(g) + SiH4(g) → Si(CH3)2(OCH(CH2N(CH3)2)(CH3))* + 9.5 H2(g)", "rev-vdW-DF2": 3.06, "r²SCAN+rVV10": 3.18, "optB88-vdW": 2.82, "RPBE": 6.69, "range": "3.87 eV, 98% of their mean size (0.36 eV without RPBE)", "signs": "agree"}, "in_rev-vdW-DF2": {"bonded": "N to 1 Cu; O to 1 Cu; Si to 2 Cu", "bonds_to_the_slab_Å": {"N10–Cu(s)": [2.33], "O19–Cu(s)": [2.16], "Si20–Cu(s)": [2.34, 2.78]}, "own_bonds_Å": {"C1–C5": 1.53, "C5–C7": 1.53, "C7–N10": 1.48, "N10–C11": 1.48, "N10–C15": 1.47, "C5–O19": 1.44, "O19–Si20": 1.73, "Si20–C21": 1.9, "Si20–C25": 1.89}, "bader_charge_e": 0.05, "bader_charges_e": {"C1": 0.02, "C5": 0.49, "C7": 0.3, "N10": -0.93, "C11": 0.29, "C15": 0.3, "O19": -1.32, "Si20": 2.16, "C21": -0.69, "C25": -0.71}, "work_function_eV": {"clean": 5.04, "with_it": 3.88}, "d_band_centre_of_the_bonded_atoms_when_clean_eV": -2.45, "largest_move_of_a_slab_atom_Å": 0.23, "wavenumbers_cm-1": "32 54 61 73 96 112 125 160 162 177 183 188 210 217 222 248 261 292 302 323 335 354 428 431 474 525 605 645 669 709 731 771 813 829 871 896 927 995 1013 1029 1072 1078 1119 1148 1172 1217 1224 1227 1269 1291 1334 1353 1366 1381 1386 1391 1397 1404 1409 1412 1419 1429 1436 1440 1444 1447 2851 2861 2871 2883 2904 2908 2914 2934 2951 2983 2984 2988 2991 2999 3007 3018 3051 3054", "poses_and_their_eV_above_it_on_the_structures_mesh": [["N to 1 Cu; Si to 2 Cu", 0.0], ["N to 1 Cu; O to 1 Cu; Si to 2 Cu", 0.0], ["N to 1 Cu; Si to 1 Cu", 0.01], ["N to 1 Cu; Si to 1 Cu", 0.09]], "structure_Å": "C1 0.00 0.00 3.72; H2 -0.08 0.67 2.84; H3 -1.01 -0.31 4.01; H4 0.44 0.57 4.55; C5 0.88 -1.20 3.36; H6 0.89 -1.92 4.21; C7 2.30 -0.70 3.12; H8 2.27 0.18 2.44; H9 2.66 -0.34 4.10; N10 3.29 -1.65 2.56; C11 4.63 -1.12 2.89; H12 4.77 -1.09 3.99; H13 4.74 -0.10 2.49; H14 5.41 -1.76 2.44; C15 3.17 -2.99 3.15; H16 3.99 -3.62 2.76; H17 2.22 -3.45 2.86; H18 3.25 -2.96 4.25; O19 0.36 -1.89 2.21; Si20 -0.89 -3.08 2.18; C21 -0.33 -4.54 3.26; H22 -1.14 -5.28 3.28; H23 -0.14 -4.21 4.29; H24 0.57 -5.05 2.86; C25 -2.40 -2.42 3.11; H26 -2.77 -1.46 2.73; H27 -2.18 -2.33 4.19; H28 -3.22 -3.15 3.00; Cu(s) 3.20 -1.72 0.23; Cu(s) 0.64 -1.68 0.08; Cu(s) -1.95 -1.73 -0.01; Cu(s) -0.70 -3.92 0.01"}, "run_times": ["a search for a fragment's poses with the learned potential PET-MAD (128 atoms): 1,869 s on 16 vCPUs (Intel Xeon).", "relaxations with a learned potential, and not DFT (128 atoms): 17 s on one shared H100.", "rev-vdW-DF2 relaxation of a slab, 5 runs (100 to 128 atoms): 52 to 794 s each on 16 vCPUs (AMD EPYC, Intel Xeon).", "rev-vdW-DF2 single point on a slab, with a search for lower electronic states, 4 runs (100 to 128 atoms): 39 to 1,258 s each on 16 vCPUs (AMD EPYC, Intel Xeon).", "r²SCAN+rVV10 single point on a slab, with a search for lower electronic states, 2 runs (100 to 128 atoms): 264 to 655 s each on 16 vCPUs (AMD EPYC, Intel Xeon).", "optB88-vdW single point on a slab, with a search for lower electronic states, 2 runs (100 to 128 atoms): 137 to 194 s each on 16 vCPUs (Intel Xeon).", "RPBE single point on a slab, with a search for lower electronic states, 2 runs (100 to 128 atoms): 118 to 127 s each on 16 vCPUs (AMD EPYC, Intel Xeon).", "rev-vdW-DF2 force constants of an adsorbate by finite differences in the DFT code, 5 runs (128 atoms): 1,573 to 4,056 s each on 16 vCPUs (Intel Xeon)."]}